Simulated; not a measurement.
{"formula": "SrAu4Ga4", "space_group": "P4_2/nmc", "property": "Mössbauer parameters", "of": {"nucleus": "197Au"}, "method": {"name": "r²SCAN", "program": "dft", "known_error": "Those of linear gold(I) were 11 to 38% too small, and those of square-planar gold(III) up to 1.9 mm/s off, most of all where the measured one is near zero."}, "notes": ["Spin–orbit coupling is left out, which can move the gradients at and beside Au. In our tests it moved some heavy elements' by next to nothing, and Bi's in Bi₂Se₃ by over half.", "The line was fitted to shifts from −1.47 to +2.45 mm/s, so one outside that range may be further off."], "values": {"sites": {"Au": {"isomer_shift_mm_per_s": null, "quadrupole_splitting_mm_per_s": -1.25, "Vzz_1e21_V_per_m2": -11.7, "asymmetry": 0.28, "Vzz_axis": "at 47° to its shortest bond (to Ga)"}}}, "structure": {"origin_choice": 2, "cell": {"a": 6.438, "c": 8.779}, "sites": [["Sr", "2a", 0.75, 0.25, 0.75], ["Au", "8g", 0.25, 0.0346, 0.5699], ["Ga", "8g", 0.25, 0.0203, 0.8656]], "relaxed_in": "r²SCAN", "starting_structure": "a calculated one from the Alexandria database"}, "ground_state": {"method": "r²SCAN", "program": "dft", "energy_above_hull_meV_per_atom": 30, "magnetic_order": "none"}, "notes_on_the_results": {"notes": ["The parameters are for atoms at rest. Velocities are for the γ ray of 77.3 keV. The splitting has the sign of eQVzz, for the ground level's tabulated quadrupole moment Q of +547 mb (Stone, IAEA, INDC(NDS)-0833, 2021).", "At Au the isomer shift comes out as +4.02 mm/s.", "By Löwdin's projections in the DFT code, Au's d orbitals hold 9.59 electrons, and dxy + dx²−y² − (dxz + dyz)/2 − dz² is +0.07, with z along the axis of Vzz. These counts move charge from anions to cations, so they compare only between sites with like neighbours, and to about 0.03 electron. A positive imbalance makes Vzz more positive, but uneven p orbitals, which aren't counted, often outweigh it.", "The isomer shift is against a source in Pt, from the density at the nucleus by a straight line that is fitted to the measured shifts of 12 sites. It misses those by nearly a fifth of their range, so the shift isn't given as a value."]}, "run_times": {"this_property": ["r²SCAN single point with electric field gradients (18 atoms, 490 k-points): 60 s on 4 vCPUs (Intel Xeon).", "r²SCAN single point with electric field gradients on a coarser k-mesh as a check (18 atoms, 256 k-points): 51 s on 4 vCPUs (Intel Xeon).", "r²SCAN single point (18 atoms, 256 k-points): 27 s on 16 vCPUs (Intel Xeon).", "Together these used 15 vCPU-minutes."]}}